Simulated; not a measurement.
{"formula": "Tl2TbDySe4", "space_group": "P2/m", "property": "refractive index and optical absorption", "method": {"name": "r²SCAN+rVV10 by independent particles, moved to HSE06's gap, without excitons, local fields, phonons or spin–orbit coupling", "program": "our DFT code", "known_error": "We have no test with 4f electrons held in the core, and in our tests on 54 other crystals with direct gaps over 1.2 eV, it missed the refractive index measured below the gap by 3% on average."}, "notes": ["If p, d or f levels of Tl form a band edge, spin–orbit coupling mixes them, which can brighten a weak or forbidden transition, though not one that parity forbids. The 4f electrons of Tb and Dy are held in the core, so every transition from or to them is missing, and the real crystal can absorb light below these onsets.", "The onsets share the error of HSE06's gap. In our tests on six semiconductors with 4f electrons in the core, HSE06's gap was narrower than the measured one, mostly an edge of absorption, by 0.35 eV on average and by up to 0.6.", "Coordinates of k are in the reciprocal axes of the conventional cell.", "The remaining notes are on the crystal's structure and ground state.", "Tb and Dy are calculated as trivalent, with their 4f electrons held in the core, so those moments and levels are left out. Their PAW files are pslibrary's, regenerated with an added f projector that was set by agreement with VASP.", "The gap in r²SCAN+rVV10 is typically 20 to 30% too narrow, by our tests.", "The ground state's values with spin–orbit coupling are our DFT code's without it, plus the changes that VASP finds in r²SCAN, since our DFT code can't add it with our PAW files that hold 4f electrons in the core."], "caution": "Some of these results are doubtful; see the notes after them.", "structure": {"cell": {"a": 7.166, "b": 4.137, "c": 8.055, "beta": 107.24}, "sites": [["Tl", "1a", 0, 0, 0], ["Tl", "1e", 0.5, 0.5, 0], ["Tb", "1f", 0, 0.5, 0.5], ["Dy", "1g", 0.5, 0, 0.5], ["Se", "2m", 0.2366, 0, 0.7066], ["Se", "2n", 0.2657, 0.5, 0.2939]], "relaxed_in": "r²SCAN+rVV10", "starting_structure": "a calculated one from the Alexandria database"}, "values": {"refractive_index_at_long_wavelengths": 2.73, "electronic_permittivity": 7.46, "refractive_index_at_589_nm": 2.98, "refractive_index_at_589_nm_by_polarisation": {"along b": 2.94, "along a": 2.94, "perpendicular to the ab plane": 3.06}, "birefringence_at_long_wavelengths": 0.09, "birefringence_at_589_nm": 0.116, "abbe_number": null, "onset_of_direct_absorption_at_1_per_μm_eV": 2.87, "onset_above_band_gap_eV": 1.16, "onset_of_direct_absorption_at_10_per_μm_eV": 3.46, "direct_absorption_at_589_nm_per_μm": 0, "efficiency_of_an_ideal_solar_cell_0.5_μm_thick_by_direct_absorption_percent": 3.6}, "ground_state": {"method": "r²SCAN+rVV10", "program": "our DFT code", "energy_above_hull_meV_per_atom": 0, "magnetic_order_without_4f_moments": "none"}, "notes_on_the_results": {"notes": ["Every transition is moved up by 0.32 eV, which makes the least direct gap 1.80 eV, as in HSE06. The band gap in HSE06 is 1.72 eV, and without phonons nothing is absorbed between the two.", "The transition across r²SCAN+rVV10's least direct gap, at the zone-boundary point k = (0, 0, 0.5), is forbidden or nearly so: its Kane energy 2|p|²/m is under 0.01 eV. The first transition at that point whose mean Kane energy is 1 eV or more lies 1.07 eV higher.", "Direct absorption that is under 1 per μm, but can still matter in a thick piece, begins at the least direct gap of 1.80 eV.", "The polarisations' onsets lie close together: their spread, from where one reaches 1 per μm to where all do, is 0.08 eV.", "Up to 9 eV, the mean ε₂, smoothed by 0.1 eV, has peaks of 15 at 4.0 eV, 16 at 4.7 eV and 3.5 at 8.1 eV.", "The mean index rises by 0.2332 from 656 to 486 nm, for an Abbe number of 8.5, which doesn't count, since the crystal absorbs at or near those wavelengths.", "Sunlight (AM1.5G) offers 22.0 mA/cm² above the band gap of 1.72 eV, of which a film 500 nm thick on a mirror, with no reflection at its front, absorbs 2.9 by direct transitions. With only the radiative loss of a perfect absorber with that gap, a film's efficiency would be 3.6%.", "Spin–orbit coupling, which is left out, narrows the least direct gap by an estimated 0.05 eV, and may move the onsets by as much."]}, "run_times": {"this_property": ["Our DFT code, HSE06 single point with band energies (8 atoms, 72 k-points, bands at 3 k-points): 2.8 min on 16 vCPUs (Intel Xeon).", "Our DFT code, r²SCAN+rVV10 single point with independent-particle optics (8 atoms, 72 k-points, 36-point k-mesh for the optics, 107 bands, k·p interpolation between the k-points): 2.0 min on 4 vCPUs (Intel Xeon).", "Our DFT code, r²SCAN+rVV10 single point with independent-particle optics (8 atoms, 72 k-points, 1 k-point for the optics, 24 empty bands): 30 s on 4 vCPUs (Intel Xeon).", "Together these used 55 vCPU-minutes."]}}